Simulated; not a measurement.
{"step": "Ti(CH3CH(CH2)CH3)Cl3* → Ti(CH3C(CH2)CH3)Cl3* + H*", "abbreviations": {"CH3CH(CH2)CH3": "isobutyl, C4H9"}, "face": "Al₃Ti(110)", "about": "Part of a network of reactions for the thermal atomic layer deposition of Al3Ti on itself. The slab was cut from the crystal at rev-vdW-DF2's lattice (a = 3.833, c = 8.610 Å), and is 8.1 Å thick, with its lowest 57% of atoms held and Al outermost. In rev-vdW-DF2 it had the lowest surface energy of 23 endings of 9 low-index faces that aren't polar, each in its smallest cell, at chemical potentials midway between those of the film's equilibria with its two neighbouring solids. In rev-vdW-DF2's tests of this slab with Cl, CO and an adatom, a finer k-mesh than the energies' moved an energy of adsorption by up to 0.03 eV (1.9%), a wider cell (where the site was the same) by 0.007 eV (0.5%), and more held layers by 0.07 eV (4.5%), where the percentages are of those energies' mean size.", "method": "Plane-wave PAW DFT in our DFT code. rev-vdW-DF2 made the structures and vibrations, from starts that learned potentials proposed, and r²SCAN+rVV10, optB88-vdW and RPBE are single points on those structures. optB88-vdW is close kin to rev-vdW-DF2, so their agreement shows little, and RPBE has no dispersion, so it binds large fragments too weakly. A star marks what is adsorbed. Each fragment is alone in its cell on a clean face, where a film that grows is crowded and rough. Energies are electronic, with no zero-point energy unless they say so. The slab is Al66Ti18, with its lowest 48 atoms held, in a cell of 1.40 nm² by 27.5 Å, with a dipole correction. Its k-mesh is 2×2 shifted for structures and 3×3 shifted for energies, which are extrapolated from a Gaussian smearing of 0.2 eV. Each energy had a search for lower electronic states. rev-vdW-DF2's also tested for a magnet, and the other methods have spin only where it found one. Wavenumbers are with the slab held still, so by the reduced mass the stretch of a bond to one of its atoms is too low, by up to about half where that atom is much the lighter. Reactants and products are each at their lowest found, and apart, from runs that aren't among those timed here. Atoms count as bonded within 1.22 times the sum of their covalent radii plus 0.1 Å, and hollows of different stacking aren't told apart.", "search": "The learned potential PET-MAD began 18 scans and 40 guesses with the bonds half made, and refined the lowest, which it also tried at 24 other places. Another learned potential climbed from 32 copies of the lowest tops. DFT tried 3 of the lowest paths, and a lower one may exist. Moves between sites and conformers are taken to be faster than the step. One calculator jumped between all these structures, which is the likely cause of any warning on its trajectory's energy.", "known_errors": ["Against 15 barriers of small molecules on Ru, Rh, Ir and NiAl, derived from measurements (three are those of functionals that match molecular beams, one of them RPBE), the mean absolute error was 0.41 eV (46% of the mean size) in rev-vdW-DF2, 0.50 (55%) in r²SCAN+rVV10, 0.35 (39%) in optB88-vdW and 0.16 (18%) in RPBE. On average rev-vdW-DF2 put the 7 from the gas 0.56 eV (77%) too low, the 5 splittings on the surface 0.29 eV (31%) too low and the 3 recombinations 0.28 eV (22%) too high. In rev-vdW-DF2, 29 differences between them of over 0.2 eV (0.87 on average) were 58% off, and 86% had the right sign. So rev-vdW-DF2 missed our pass mark (0.2 eV and 25%, with differences under 50% off and 85% right in sign). RPBE met it. Trends between faces are barely tested. No measured case had a halogen, a precursor or a large ligand, or was on Mo or a silicide.", "In all 26 whole reactions that were checked against tabulated enthalpies (of metal halides, carbonyls and RuO₄), all four methods put the way from the gaseous precursor to the film too far uphill, by a mean 1.6 to 1.9 eV a molecule (47% to 57% of the mean size). Their spread doesn't show this error, and how it's shared among the steps is unknown.", "A random 162 steps were searched again on PET-MAD alone, about three times as hard and from another seed. In rev-vdW-DF2 its top was over 0.1 eV lower (about 14% of a typical barrier) in 24, and that much higher in 11. Only 10 of the lower ones were converged saddles that lead to the products, and those were at most 0.5 eV lower.", "As a test of the program alone, VASP made r²SCAN+rVV10 single points on the same structures for 1099 steps of smaller fragments without spin. Its barriers differed from our DFT code's by a mean 0.004 eV (0.6% of their mean size), and by at most 0.03."], "outcome": "The top is a saddle that was converged on DFT's forces, with a negative curvature along its mode. DFT relaxations from its two sides gave the structures before and after it. Those could stop at 0.05 eV/Å, so either may be a shelf and no true minimum.", "top_above_the_reactants_eV": {"rev-vdW-DF2": 0.74, "r²SCAN+rVV10": 0.68, "optB88-vdW": 0.74, "RPBE": 0.74, "range": "0.06 eV, 8% of their mean size (0.06 eV without RPBE)"}, "reaction_energy_eV": {"rev-vdW-DF2": 0.44, "r²SCAN+rVV10": 0.47, "optB88-vdW": 0.45, "RPBE": 0.71, "range": "0.27 eV, 52% of their mean size (0.03 eV without RPBE)", "signs": "agree"}, "rates": {"about": "By transition-state theory, at kT/h over the highest in free energy of the top and the two sides, with no tunnelling, diffusion or count of equivalent paths. Where two fragments meet, a constant is per site, and is to be multiplied by both coverages. The adsorbate's atoms vibrate harmonically on a rigid slab, with imaginary modes and those under 50 cm⁻¹ raised to that, which understates the entropy of what is loosely bound.", "°C": [200, 300, 400], "forward": {"rev-vdW-DF2_zero_point_change_to_the_top_eV": -0.13, "rev-vdW-DF2_prefactor_over_the_top_at_300_°C_per_s": "5.9e+12", "log10_rate_constant_per_s": {"rev-vdW-DF2": [6.2, 7.4, 8.3], "r²SCAN+rVV10": [6.9, 8.0, 8.7], "optB88-vdW": [6.3, 7.5, 8.3], "RPBE": [6.3, 7.4, 8.3], "range": [0.7, 0.6, 0.4], "range_without_RPBE": [0.7, 0.6, 0.4]}}, "backward": {"rev-vdW-DF2_zero_point_change_to_the_top_eV": 0.04, "rev-vdW-DF2_prefactor_over_the_top_at_300_°C_per_s": "3.3e+13", "log10_rate_constant_per_s": {"rev-vdW-DF2": [9.9, 10.6, 11.1], "r²SCAN+rVV10": [10.8, 11.3, 11.7], "optB88-vdW": [10.0, 10.7, 11.1], "RPBE": [12.7, 12.9, 13.1], "range": [2.8, 2.3, 2.0], "range_without_RPBE": [0.9, 0.7, 0.6]}}}, "in_rev-vdW-DF2": {"apart": {"Ti(CH3CH(CH2)CH3)Cl3*": "Ti to 4 Al and 1 Ti; C to 1 Al; Cl to 1 Al (×3)", "Ti(CH3C(CH2)CH3)Cl3*": "Ti to 4 Al and 1 Ti; C to 1 Al (×2); Cl to 1 Al (×3)", "H*": "H to 2 Al and 1 Ti"}, "along_the_path": {"before": {"eV_against_the_top_on_the_structures_mesh": -0.05, "parting_C5–H6_Å": 1.24, "bonded": "Ti to 4 Al and 1 Ti; Cl to 1 Al (×3)"}, "top": {"eV_against_the_top_on_the_structures_mesh": 0.0, "parting_C5–H6_Å": 1.51, "bonded": "Ti to 4 Al and 1 Ti; H to 1 Al; Cl to 1 Al (×3)"}, "after": {"eV_against_the_top_on_the_structures_mesh": -0.34, "parting_C5–H6_Å": 2.68, "bonded": "Ti to 4 Al and 1 Ti; H to 1 Al; Cl to 1 Al (×3)"}}, "at_the_top": {"bonds_to_the_slab_Å": {"Ti1–Al(s)": [2.89, 3.05, 3.1, 3.11], "Ti1–Ti(s)": [2.99], "H6–Al(s)": [1.95], "Cl15–Al(s)": [2.32], "Cl16–Al(s)": [2.34], "Cl17–Al(s)": [2.31]}, "own_bonds_Å": {"Ti1–C2": 2.32, "Ti1–C5": 2.61, "C2–C5": 1.42, "Ti1–H6": 1.88, "C5–C7": 1.52, "C5–C11": 1.52, "Ti1–Cl15": 2.48, "Ti1–Cl16": 2.5, "Ti1–Cl17": 2.5}, "bader_charge_e": -1.49, "bader_charges_e": {"Ti1": 1.39, "C2": -0.23, "C5": -0.04, "C7": 0.02, "C11": 0.02, "Cl15": -0.78, "Cl16": -0.78, "Cl17": -0.79}, "work_function_eV": {"clean": 4.3, "with_it": 4.18}, "d_band_centre_of_the_bonded_atoms_when_clean_eV": 1.23, "moment_of_the_cell_μB": 0.27, "largest_move_of_a_slab_atom_Å": 0.17, "wavenumbers_cm-1": "510i 44 58 69 94 104 128 132 144 152 168 185 205 206 218 223 242 260 278 281 390 405 418 575 712 788 821 879 920 947 1007 1018 1101 1237 1322 1348 1363 1417 1421 1425 1431 1448 1477 2920 2930 2974 2983 3044 3048 3049 3132", "structure_Å": "Ti1 0.00 0.00 1.74; C2 0.49 -0.48 3.95; H3 -0.46 -0.77 4.41; H4 0.94 0.43 4.36; C5 1.33 -1.49 3.42; H6 1.18 -1.46 1.92; C7 0.94 -2.95 3.59; H8 1.44 -3.59 2.84; H9 1.28 -3.28 4.58; H10 -0.14 -3.10 3.52; C11 2.84 -1.28 3.47; H12 3.18 -1.54 4.49; H13 3.36 -1.95 2.77; H14 3.13 -0.25 3.26; Cl15 -1.87 -1.54 2.28; Cl16 -1.58 1.80 2.46; Cl17 1.72 1.75 2.24; Ti(s) -0.11 0.12 -1.24; Al(s) 1.27 2.26 0.04; Al(s) -1.52 -2.03 0.04; Al(s) -1.50 2.22 0.16; Al(s) 1.25 -1.98 0.05"}}, "notes": ["Past the top further bonds part, to give TiHCl3* + CH3C(CH2)CH3*, so the path doesn't end at the equation's products, and any backward rate follows only from detailed balance."], "doubts": ["Some of these results are doubtful; see the notes after them."], "notes_on_the_results": {"doubts": ["The top has a moment in r²SCAN+rVV10 that differs from rev-vdW-DF2's by over 2 μB, so that energy may include the slab's own magnetism."]}, "run_times": ["a search for a fragment's poses with the learned potential PET-MAD (101 atoms): 919 s on 16 vCPUs (AMD EPYC).", "a search for a step's saddles with the learned potential PET-MAD (101 atoms): 1,176 s on 16 vCPUs (AMD EPYC).", "rev-vdW-DF2 search for a saddle and its ends in our DFT code, with the learned potential PET-MAD choosing the steps, 2 runs (101 atoms): 1,127 to 2,219 s each on 16 vCPUs (Intel Xeon).", "rev-vdW-DF2 relaxation of a slab in our DFT code (84 atoms): 22 s on 16 vCPUs (AMD EPYC).", "rev-vdW-DF2 single point on a slab in our DFT code, with a search for lower electronic states, 2 runs (84 atoms): 15 to 220 s each on 16 vCPUs (AMD EPYC).", "r²SCAN+rVV10 single point on a slab in our DFT code, with a search for lower electronic states (84 atoms): 85 s on 16 vCPUs (AMD EPYC).", "optB88-vdW single point on a slab in our DFT code, with a search for lower electronic states (84 atoms): 29 s on 16 vCPUs (AMD EPYC).", "RPBE single point on a slab in our DFT code, with a search for lower electronic states (84 atoms): 21 s on 16 vCPUs (AMD EPYC).", "searches for saddles and their ends with a learned potential, and not DFT (101 atoms): 19 s on one shared H100.", "rev-vdW-DF2 single point on a slab in our DFT code, with a search for lower electronic states (101 atoms): 135 s on 32 vCPUs (AMD EPYC).", "r²SCAN+rVV10 single point on a slab in our DFT code, with a search for lower electronic states (101 atoms): 844 s on 32 vCPUs (Intel Xeon).", "optB88-vdW single point on a slab in our DFT code, with a search for lower electronic states (101 atoms): 510 s on 32 vCPUs (Intel Xeon).", "RPBE single point on a slab in our DFT code, with a search for lower electronic states (101 atoms): 241 s on 32 vCPUs (Intel Xeon).", "rev-vdW-DF2 force constants of an adsorbate by finite differences in our DFT code, 3 runs (101 atoms): 538 to 1,197 s each on 16 vCPUs (AMD EPYC, Intel Xeon)."]}